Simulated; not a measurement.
{"formula": "La2ZnPdO6", "space_group": "P2_1/c", "property": "point defect", "of": {"defect": "Pm on La's site"}, "method": {"name": "DD-RSH-CAM supercell at one k-point, with the atoms held where r²SCAN left them after a search in PBEsol, and corrected for its size, with the 4f electrons of Pm held in the core, as many as Pm³⁺ has", "program": "VASP 6.6.1, with our DFT code for the band gap and the permittivities, and pydefect 0.10.1 for the correction", "known_error": "This sort of defect wasn't checked systematically, but donors' levels deeper than 0.1 eV were 0.4 eV from measured ones on average, and anion vacancies' 0.2 eV; any level at which the 4f shell of Pm gains or loses an electron is missing, and so is any charge that needs one."}, "notes": ["Charges from +2 to −2 were calculated, in a supercell of 80 atoms whose images lie 11.2 Å apart. There, at one mean-value k-point, away from Γ, VASP relaxed 17 defect structures with PBEsol, and then, with r²SCAN, the best at each charge that the defect held. A relaxation stops, often at its first step in the second functional, once it is predicted to gain under 4 meV more in the first or 8 meV in the second, and that gain is counted. One that runs out of steps may have up to 50 meV left. The size correction (after Kumagai and Oba) uses a static permittivity of 22 to 23 by axis.", "VASP then ran DD-RSH-CAM on four of the defect's structures and on the perfect cell, with the atoms held. Those are the states that were stable in r²SCAN or might become so, and the hybrid hasn't tested any other charge. The valence-band top is the perfect cell's highest level, moved by r²SCAN's step from its k-point to the true top, and the gap of 3.7 eV is DD-RSH-CAM's by our DFT code. DD-RSH-CAM's share of exact exchange falls from 100% at short range to 15% at long range, which is the inverse of the crystal's electronic permittivity, and is half way between at 0.3 Å. Where a band edge is made of d levels whose shell isn't full, DD-RSH-CAM's gap can be far too wide: by 1 to 3 eV in the monoxides from MnO to NiO (Liu et al., 2020, J. Phys.: Condens. Matter 32, 015502). In our tests it is 0.7 eV too wide in TiO₂, whose shell is empty, and in LiCoO₂, whose cobalt has no moment, it is 6.5 eV where HSE06 gives 4.2.", "The 4f electrons of Pm are held in the core, so any band edge, level or trapping that they would bring is left out.", "An electron that might trap itself beside it wasn't sought. This Pm has no valence electron left to give once the defect's charge is 0, so at +2 the further holes are on the host's atoms. Only the nearest neighbours are listed, so longer bonds may be left out.", "The remaining notes are on the crystal's structure and ground state.", "The gap of an oxide of Zn, Cd, In or tetravalent Sn in r²SCAN is often half the real one."], "caution": "Some of these results are doubtful; see the notes after them.", "values": {"host_band_gap_eV": 3.66, "stable_charges": null, "transition_levels": [{"charges": "+2/0", "above_valence_band_eV": null, "below_conduction_band_eV": null}]}, "structure": {"cell": {"a": 5.583, "b": 5.652, "c": 9.673, "beta": 125.22}, "sites": [["La", "4e", 0.2594, 0.0451, 0.7496], ["Zn", "2a", 0, 0, 0], ["Pd", "2d", 0.5, 0, 0.5], ["O", "4e", 0.169, 0.0186, 0.253], ["O", "4e", 0.2573, 0.7064, 0.0448], ["O", "4e", 0.3409, 0.213, 0.0456]], "relaxed_in": "r²SCAN", "starting_structure": "a calculated one from the Alexandria database"}, "ground_state": {"method": "r²SCAN", "program": "our DFT code", "energy_above_hull_meV_per_atom": 0, "magnetic_order": "none"}, "notes_on_the_results": {"notes": ["The study in r²SCAN has these doubts. A hole traps itself beside it by 0.17 eV, and in the perfect crystal by perhaps 0.15 eV, so the defect hardly binds it, and the energy and levels at a charge of +1 aren't counted. The hybrid ran only on its structures, so a level beside a charge of +1 isn't settled here either.", "As the Fermi level rises through the gap, the defect's charge seems to go from +2 to 0. (+2/0) isn't settled, and came out 0.36 eV above the valence-band top and 3.31 eV below the conduction-band bottom. It takes more than one electron at once (negative U), and there the charge +1 lies 0.10 eV higher. No negative state was found to be stable in the gap.", "Counting from the valence-band top, the study from r²SCAN's energies, in HSE06's gap of 2.9 eV, has (+1/0) at 0.17 eV. That puts (+1/0) 2.77 eV below HSE06's conduction-band bottom. That study's energy at a charge of +1 isn't plain r²SCAN's, whose self-interaction tends to spread a carrier. The trapped hole's energy is taken from its orbital, as calculated in the same structure without that carrier. Not all of that study's levels are settled.", "At a charge of 0, it has 8 O at 2.36 to 2.77 Å, where La had 8 O at 2.40 to 2.79 Å. At a charge of +2, it has 9 O at 2.32 to 2.76 Å, where La had 8 O at 2.40 to 2.79 Å, and lies 0.4 Å off the site, and one O atom has moved 0.9 Å off its site, and two O have formed a bond of 1.51 Å.", "At a charge of +2, DD-RSH-CAM leaves a force of 1.1 eV/Å, net of any in the perfect cell, on an atom, so that state might gain up to some tenths of an eV by relaxing."]}, "run_times": {"this_property": ["Our DFT code, r²SCAN DFPT permittivity and Born charges with their ground state (20 atoms, 75 k-points, further k-points of its own for the field's response): 30 s on 16 vCPUs (AMD EPYC).", "Our DFT code, RPA@r²SCAN dielectric matrix at one q-point with its ground state (20 atoms, 2 k-points, 1,040 empty bands, 150 eV screening cutoff): 19 s on 16 vCPUs (Intel Xeon).", "Our DFT code, DD-RSH-CAM single point (20 atoms, 32 k-points): 2.0 min on 16 vCPUs (Intel Xeon).", "Our DFT code, r²SCAN single point (20 atoms, 36 k-points): 16 s on 4 vCPUs (Intel Xeon).", "Our DFT code, HSE06 single point (20 atoms, 32 k-points): 1.9 min on 16 vCPUs (Intel Xeon).", "Our DFT code, r²SCAN single point with band energies (20 atoms, 72 k-points, bands at 4 k-points): 24 s on 4 vCPUs (Intel Xeon).", "Our DFT code, r²SCAN DFPT Γ-point phonons, permittivity and Born charges with their ground state (20 atoms, 75 k-points, further k-points of its own for the field's response): 82 s on 16 vCPUs (Intel Xeon).", "pydefect, finite-size charge corrections, 27 runs: 1 to 3 s each on 4 vCPUs (AMD EPYC), summing to 53 s.", "Its runs, timed or not, include those on the perfect crystal, and the semilocal search for the defect's structures."]}}